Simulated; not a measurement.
{"formula": "Ba2BiO4", "space_group": "P1", "property": "spontaneous polarisation and its reversal", "method": {"name": "r²SCAN, by the Berry phase along a path from a relaxed non-polar structure, at 0 K", "program": "The DFT code, with our own scripts for that structure, the path, the branch and the barrier", "known_error": "In our tests on 22 ferroelectric phases, the polarisation at 0 K was typically 28% from the one measured at finite temperature and usually too high, by half or more in all five with barriers under 5 meV per atom. At worst it was 6.6 times the measured one in SrBi₂Ta₂O₉ and 3.5 times in Sn₂P₂S₆, or 1.9 and 2.3 times other published values, which we took up only after seeing those misses. No measurement tests the barrier or the field."}, "notes": ["The polarisation is the change from the reference, a non-polar structure halfway to the reversed crystal, on the one branch that the Berry phase follows over 7 points of a path from there to the crystal, which are interpolated and not relaxed. It is the charge that this route carries, and one that moves other atoms, or turns whole molecules, can give another size or the opposite sign.", "The components add as vectors along the cell's oblique axes, and so aren't projections.", "The reference was relaxed with its symmetry held, and is given with its own axes, origin and order of sites.", "The ideal field comes from the path's steepest slope of the energy against the polarisation, with the whole crystal turning over at once. Real crystals switch at far lower fields, by moving the walls between domains, if they don't break down first.", "Of six far references that were found, DFT was given only the nearest two.", "Where a cation has a lone pair, as Pb, Bi and Sn can, r²SCAN can greatly overstate the polar distortion, as it did in PbTiO₃ and Sn₂P₂S₆.", "Spin–orbit coupling, which the path leaves out, may narrow the gap along it, and if it closes the gap the polarisation doesn't hold."], "caution": "Some of these results are doubtful; see the notes after them.", "values": {"spontaneous_polarisation_μC_per_cm2": 1.9, "switching_barrier_upper_bound_meV_per_atom": 2.0, "polar_well_depth_upper_bound_meV_per_atom": -0.4, "ideal_switching_field_upper_bound_MV_per_cm": 33.9, "its_components_along_the_axes_μC_per_cm2": {"a": 1.0, "b": 1.6, "c": 0.0}, "quanta_between_branches_μC_per_cm2": {"a": 19.3, "b": 19.2, "c": 43.7}, "shifts_along_the_polarisation_Å": {"Ba1": 0.03, "Ba2": -0.08, "Ba3": 0.12, "Ba4": -0.05, "Ba5": 0.05, "Ba6": 0.07, "Ba7": -0.06, "Ba8": 0.16, "Bi1": 0.02, "Bi2": 0.02, "Bi3": 0.0, "Bi4": 0.04, "O1": 0.14, "O2": -0.19, "O3": 0.04, "O4": 0.02, "O5": 0.25, "O6": 0.23, "O7": 0.0, "O8": 0.01, "O9": -0.16, "O10": 0.25, "O11": 0.03, "O12": 0.03, "O13": -0.38, "O14": -0.31, "O15": 0.03, "O16": 0.02}, "reference_band_gap_eV": 0.29, "reference_energy_above_the_crystal_meV_per_atom": -0.4, "reference_structure": {"space_group": "C2/c", "cell": {"a": 8.762, "b": 8.806, "c": 14.122, "beta": 108.05}, "sites": [["Ba", "8f", 0.1735, 0.1386, 0.102], ["Ba", "8f", 0.174, 0.3881, 0.6038], ["Bi", "4e", 0, 0.3727, 0.25], ["Bi", "4e", 0, 0.8757, 0.25], ["O", "4e", 0, 0.1164, 0.25], ["O", "4e", 0, 0.6351, 0.25], ["O", "8f", 0.0411, 0.361, 0.4201], ["O", "8f", 0.1132, 0.122, 0.9091], ["O", "8f", 0.229, 0.1246, 0.7278]]}}, "structure": {"cell": {"a": 6.223, "b": 6.202, "c": 14.113, "alpha": 102.58, "beta": 102.72, "gamma": 90.15}, "sites": [["Ba", "1a", 0, 0, 0], ["Ba", "1a", 0.0765, 0.5949, 0.2049], ["Ba", "1a", 0.2571, 0.7192, 0.4988], ["Ba", "1a", 0.3608, 0.33, 0.7046], ["Ba", "1a", 0.4715, 0.4784, 0.9981], ["Ba", "1a", 0.6008, 0.0655, 0.2035], ["Ba", "1a", 0.7262, 0.2461, 0.4979], ["Ba", "1a", 0.8286, 0.8477, 0.7054], ["Bi", "1a", 0.1631, 0.1576, 0.3516], ["Bi", "1a", 0.413, 0.9102, 0.8515], ["Bi", "1a", 0.6667, 0.6575, 0.3515], ["Bi", "1a", 0.916, 0.408, 0.8518], ["O", "1a", 0.0535, 0.4441, 0.023], ["O", "1a", 0.0491, 0.0437, 0.1922], ["O", "1a", 0.1678, 0.1463, 0.8376], ["O", "1a", 0.1688, 0.6629, 0.84], ["O", "1a", 0.2688, 0.275, 0.5112], ["O", "1a", 0.3658, 0.8406, 0.6916], ["O", "1a", 0.3941, 0.3863, 0.3307], ["O", "1a", 0.4061, 0.9184, 0.3534], ["O", "1a", 0.4531, -0.003, 0.0111], ["O", "1a", 0.63, 0.6256, 0.1806], ["O", "1a", 0.6601, 0.1586, 0.8648], ["O", "1a", 0.6593, 0.6765, 0.8617], ["O", "1a", 0.7124, 0.6956, 0.5205], ["O", "1a", 0.7844, 0.2838, 0.683], ["O", "1a", 0.9218, 0.398, 0.3492], ["O", "1a", 0.9362, 0.9281, 0.3752]], "relaxed_in": "r²SCAN", "starting_structure": "a guess, made by putting other elements into another crystal's structure, and relaxing or resizing it with learned potentials"}, "ground_state": {"method": "r²SCAN", "program": "dft", "energy_above_hull_meV_per_atom": 0, "magnetic_order": "none"}, "notes_on_the_results": {"notes": ["The shifts of the crystal's sites run from the reference to the crystal, and are measured from the mean of the O atoms. The largest shift in any direction is 0.59 Å, of O.", "Barrier to reversal: at most 2.0 meV per atom, which is the rise out of the reference, since that lies lower. The crystal needs only 1.6 meV per atom, or less, to fall into it, over a hump at 39% of the way. The points between the two are interpolated and not relaxed, and another route could be easier.", "The path has a gap at every point that was calculated.", "Another reference, in space group C2/c, lies 0.4 meV per atom below the crystal, so the crystal is at best metastable, and its polar well's depth is negative by at least that much. It gives no polarisation, since on the way to it the gap closes, or falls under 0.15 eV, in r²SCAN (whose gaps are usually too narrow).", "Another reference, in space group C2/m, lies 3.9 meV per atom above the crystal. It gives no polarisation, since it has no gap, or one under 0.15 eV, in r²SCAN (whose gaps are usually too narrow).", "The search went on to far references, which take a large shear, or a shift of over 1.2 Å for some atom or 0.56 Å as a root mean square, but any that DFT was given couldn't be relaxed, or changed too far as it relaxed.", "The reference lies below the crystal, so the crystal is at best metastable.", "The remaining notes are on the crystal's structure and ground state.", "In r²SCAN, a gap as narrow as this crystal's is often half the real one, or less."]}, "run_times": {"this_property": ["r²SCAN relaxation, 14 runs (28 atoms): from 17 s (36 k-points, 2 steps) to 2.3 min (50 k-points, 28 steps) on 16 vCPUs, summing to 14 min.", "r²SCAN single point with band energies, 6 runs (28 atoms, 50 k-points): from 14 s (bands at 15 k-points) to 52 s (bands at 186 k-points) on 16 vCPUs (AMD EPYC), summing to 3.1 min.", "r²SCAN single point with Berry-phase polarisation, 10 runs (28 atoms, 75 k-points): 86 s to 3.0 min each on 16 vCPUs (AMD EPYC), summing to 23 min.", "r²SCAN single point with Berry-phase polarisation, stopped by an error, 3 runs (28 atoms, 75 k-points): 2.2 to 2.6 min each on 16 vCPUs (AMD EPYC), summing to 7.2 min.", "The learned potential PET-OMat, screening of polarisation-switching paths (28 atoms, 6 paths): 50 s on 4 vCPUs (AMD EPYC).", "r²SCAN single point, 2 runs (28 atoms): 22 s (72 k-points) and 42 s (168 k-points) on 16 vCPUs (AMD EPYC).", "Together these used 13 vCPU-hours."]}}